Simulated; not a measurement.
{"formula": "Ag2CuBrCl3", "space_group": "R-3m", "property": "plasma frequency and Fermi velocity", "method": {"name": "r²SCAN+U (U = 3 eV on Cu)", "program": "The DFT code and BoltzTraP2 26.3.1", "known_error": "In our tests on 28 metals, its plasma frequencies missed the measured ones by 13% in the median and were mostly too high, most of all in the magnets Fe and FeSn, at 1.7 and 2.6 times the measured."}, "notes": ["BoltzTraP2 interpolated the bands from 3588 irreducible k-points. The sums over the Fermi surface are at 300 K, without spin–orbit coupling. The plasma frequency is Drude's, unscreened. All electrons are taken to have one mean free path λ, which isn't calculated. Correlations that make electrons heavier are left out.", "These figures depend on the U, and this method can leave a real Mott insulator metallic.", "These are the figures of the magnetic order that is given, and can change much with that order.", "The remaining notes are on the crystal's structure and ground state.", "r²SCAN+U can choose the wrong magnetic order, or give one to a crystal that really has none."], "caution": "The crystal's structure or ground state is in some doubt; see the notes after the results.", "structure": {"cell": {"a": 7.667, "c": 18.823}, "sites": [["Ag", "3a", 0, 0, 0], ["Ag", "9d", 0.5, 0, 0.5], ["Cu", "6c", 0, 0, 0.385], ["Br", "6c", 0, 0, 0.2541], ["Cl", "18h", 0.1658, 0.8342, 0.5828]], "relaxed_in": "r²SCAN+U (U = 3 eV on Cu)", "starting_structure": "a calculated one from the Alexandria database"}, "values": {"plasma_frequency_eV": 1.33, "rms_fermi_velocity_1e5_m_per_s": 1.56, "resistivity_times_mean_free_path_1e-16_ohm_m2": 46.7, "lowest_plasma_frequency_eV": 1.25, "highest_plasma_frequency_eV": 1.48, "resistivity_times_mean_free_path_along_best_axis_1e-16_ohm_m2": 38.6, "resistivity_times_mean_free_path_along_worst_axis_1e-16_ohm_m2": 52.2, "spin_polarisation_of_current_percent": -97}, "ground_state": {"method": "r²SCAN+U", "program": "dft", "energy_above_hull_meV_per_atom": 50, "magnetic_order": "ferromagnetic"}, "notes_on_the_results": {"notes": ["The plasma frequency is 1.25 eV in the ab plane and 1.48 along c, with a root mean square of 1.33.", "The resistivity times λ is 52.2 × 10⁻¹⁶ Ω m² in the ab plane and 38.6 along c, with a harmonic mean of 46.7.", "The mean plasma frequency is 0.16 eV for the majority spin and 1.32 eV for the minority spin, which add in squares. In these sums the two spins have 0.03 and 0.60 states per eV and atom, with root-mean-square velocities of 0.84 and 1.59 × 10⁵ m/s. With one relaxation time, the current's spin polarisation is 97%, in favour of the minority spin.", "The remaining notes are on the crystal's structure and ground state.", "The crystal comes out as a metal with its U, which suits insulators: a U favours moments, and an order of charges or orbitals that would open a gap can be missed."]}, "run_times": {"this_property": ["r²SCAN+U single point with band energies, 24 runs (14 atoms, 7×7×7 k-mesh, spin-polarised): from 28 s (bands at 32 k-points) to 2.4 min (bands at 320 k-points) on 16 vCPUs, summing to 24 min.", "BoltzTraP2, band interpolation and Boltzmann transport, 5 runs (14 atoms, 19 bands): from 7 s (85 irreducible k-points) to 17 s (1,313 irreducible k-points) on 4 vCPUs (AMD EPYC), summing to 49 s.", "BoltzTraP2, band interpolation and Boltzmann transport (14 atoms, 19 bands, 3,588 irreducible k-points): 63 s on 32 vCPUs (AMD EPYC).", "Together these used 6.9 vCPU-hours."]}}